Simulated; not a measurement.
{"formula": "Sn2H3CPO3Cl2", "space_group": "P-1", "property": "band gap", "method": {"name": "HSE06, without phonons or spin–orbit coupling, but for the values that name the coupling", "program": "dft"}, "notes": ["HSE06's band edges were sought on its k-mesh, at points where the ground state's bands lie at or near their edges, and where its own levels pointed to a narrower gap. So a place that symmetry doesn't fix is usually taken from those bands, and is only rough.", "The change that spin–orbit coupling makes to the gap is from HSE06 made self-consistent with it.", "Coordinates of k are in the reciprocal axes of the conventional cell."], "structure": {"cell": {"a": 4.698, "b": 6.06, "c": 13.56, "alpha": 80.92, "beta": 88.99, "gamma": 89.78}, "sites": [["Sn", "2i", 0.1853, 0.4382, 0.3664], ["Sn", "2i", 0.2114, 0.7573, 0.0688], ["H", "2i", 0.0296, 0.9669, 0.7137], ["H", "2i", 0.3541, -0.0123, 0.6431], ["H", "2i", 0.3454, 0.8453, 0.7696], ["C", "2i", 0.2602, 0.9843, 0.7174], ["P", "2i", 0.3293, 0.2406, 0.7602], ["O", "2i", 0.2052, 0.2334, 0.866], ["O", "2i", 0.2201, 0.436, 0.685], ["O", "2i", 0.3428, 0.7265, 0.2318], ["Cl", "2i", 0.2094, 0.333, 0.1029], ["Cl", "2i", 0.2203, 0.749, 0.4703]], "relaxed_in": "r²SCAN+rVV10", "starting_structure": "a measured one from the Crystallography Open Database"}, "values": {"band_gap_eV": 4.28, "gap_type": "indirect", "valence_top_at": "zone-boundary point k = (0, 0.5, 0)", "conduction_bottom_at": "zone-boundary point k = (0.5, 0.5, 0)", "least_direct_gap_eV": 4.46, "least_direct_gap_at": "near k = (−0.02, 0.39, 0.22)", "band_gap_with_spin_orbit_eV": 4.25, "least_direct_gap_with_spin_orbit_eV": 4.4}, "ground_state": {"method": "r²SCAN+rVV10", "program": "dft", "energy_above_hull_meV_per_atom": 0, "band_gap_eV": 3.74, "band_gap_with_spin_orbit_eV": 3.7, "magnetic_order": "none"}, "notes_on_the_results": {"on_the_method": {"known_error": "In our tests on crystals other than halides to which it gave 4 to 6 eV, HSE06 missed 14 measured band gaps by 0.4 eV on average, nearly always too narrow, and 28 edges of absorption by as much, either way."}}, "run_times": {"this_property": ["HSE06 single point with band energies, 2 runs (24 atoms, 12 k-points): 21 s (bands at 3 k-points) and 34 s (bands at 8 k-points) on 16 vCPUs (AMD EPYC).", "HSE06+SOC single point with band energies (24 atoms, 12 k-points, bands at 3 k-points): 1.7 min on 32 vCPUs (AMD EPYC).", "Together these used 68 vCPU-minutes."]}}